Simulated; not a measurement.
{"formula": "CaY2Pd", "space_group": "P4/mmm", "property": "electric field gradients and quadrupole couplings", "method": {"name": "r²SCAN", "program": "our DFT code", "known_error": "In our tests on 74 crystals, 83 quadrupole couplings of various elements lay typically 10% from the measured ones, and within 25% four times in five, though small ones can be far off."}, "notes": ["The gradients are for atoms at rest. Vzz is the tensor's principal value of largest size. A coupling is the size of eQVzz/h, for the isotope's tabulated quadrupole moment Q (Stone, IAEA, INDC(NDS)-0833, 2021).", "The gradient at Pd is what is left of large parts that cancel. In our repeats of gradients over 0.3 × 10²¹ V/m² that passed our other checks, our DFT code's and VASP's sizes differed by over a quarter at 3 of 36 sites of Pd and 12 of 55 of Pt."], "caution": "Some of these results are doubtful; see the notes after them.", "structure": {"cell": {"a": 3.553, "c": 9.396}, "sites": [["Ca", "1a", 0, 0, 0], ["Y", "2h", 0.5, 0.5, 0.3232], ["Pd", "1b", 0, 0, 0.5]], "relaxed_in": "r²SCAN", "starting_structure": "a calculated one from the Alexandria database"}, "values": {"sites": {"Ca": {"Vzz_1e21_V_per_m2": -1.81, "asymmetry": 0.0, "Vzz_axis": "along c", "isotope": "43Ca", "quadrupole_coupling_size_MHz": 1.79, "highest_NQR_line_MHz": 0.383}, "Y": {"Vzz_1e21_V_per_m2": 0.45, "asymmetry": 0.0}, "Pd": {"Vzz_1e21_V_per_m2": 0.43, "asymmetry": 0.0, "isotope": "105Pd", "quadrupole_coupling_size_MHz": 6.89, "highest_NQR_line_MHz": 2.07}}}, "ground_state": {"method": "r²SCAN", "program": "our DFT code", "energy_above_hull_meV_per_atom": 96, "magnetic_order": "none"}, "notes_on_the_results": {"notes": ["At Y and Pd, a coarser mesh of k-points may change the gradient by up to a quarter, or by 0.04 × 10²¹ V/m² where it is small."]}, "run_times": {"this_property": ["Our DFT code, r²SCAN single point with electric field gradients (4 atoms, 8,192 k-points): 17 s on 16 vCPUs (Intel Xeon).", "Our DFT code, r²SCAN single point with electric field gradients (4 atoms, 3,072 k-points): 10 s on 4 vCPUs (AMD EPYC).", "Together these used 5.2 vCPU-minutes."]}}